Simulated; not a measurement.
{"formula": "CaAg2SnF8", "space_group": "P2/m", "property": "relaxed structure and formation energy", "method": {"name": "r²SCAN", "program": "dft", "known_error": "On oxides and halides in our tests, it missed measured formation enthalpies by 0.07 eV per atom and volumes by 1% on average. Its competing phases and elements may have used one too. Put on one zero, their energies agreed within 0.13 meV per atom in nine of ten, but about one magnetic run in fifty ended in another state."}, "notes": ["The values with spin–orbit coupling rest on a further run, with no atom moved. All the others leave it out.", "The hull is built from a list of measured and predicted phases of these elements, in the same method. Most of those were relaxed by a learned potential and then loosely by DFT, which in a few left the potential's cell as it was.", "In our tests the cohesive energies of 22 transition metals missed by 0.4 eV per atom on average, and a compound carries its elements' errors in proportion.", "A label such as F1 counts that element's sites, in the structure's order.", "The formation energy is relative to fcc Ag, fcc Ca, grey Sn and F₂ molecules.", "Our list of phases has no other structure of this formula, so none was compared.", "r²SCAN puts Cu's and Ag's filled d levels too high, so such a compound's gap is typically 1 to 2 eV too narrow, and can close."], "caution": "Some of these results are doubtful; see the notes after them.", "structure": {"cell": {"a": 4.16, "b": 7.267, "c": 5.762, "beta": 96.02}, "sites": [["Ag", "2i", 0, 0.2436, 0], ["Ca", "1g", 0.5, 0, 0.5], ["Sn", "1h", 0.5, 0.5, 0.5], ["F", "2m", 0.0295, 0, 0.2724], ["F", "2n", 0.0888, 0.5, 0.2952], ["F", "4o", 0.4119, 0.2863, 0.7035]], "relaxed_in": "r²SCAN", "before_relaxation": {"source": "a calculated one from the Alexandria database", "space_group": "P2/m", "cell": {"a": 4.771, "b": 7.163, "c": 5.852, "beta": 94.32}, "sites": [["Ag", "2i", 0, 0.2465, 0], ["Ca", "1g", 0.5, 0, 0.5], ["Sn", "1h", 0.5, 0.5, 0.5], ["F", "2m", 0.1325, 0, 0.254], ["F", "2n", 0.1601, 0.5, 0.2787], ["F", "4o", 0.3567, 0.2847, 0.6833]]}}, "values": {"formation_energy_eV_per_atom": -2.535, "energy_above_hull_meV_per_atom": 77, "cohesive_energy_eV_per_atom": 4.04, "band_gap_eV": 1.76, "gap_is_direct": true, "least_direct_gap_eV": 1.76, "density_g_per_cm3": 5.05, "volume_Å3_per_atom": 14.44, "magnetic_order": "none", "formation_energy_with_spin_orbit_eV_per_atom": -2.531, "band_gap_with_spin_orbit_eV": 1.71, "least_direct_gap_with_spin_orbit_eV": 1.71, "dimensions_of_bonding": 3, "is_polar": false, "nearest_neighbours_Å": {"Sn–F": 1.97, "Ca–F": 2.24, "Ag–F": 2.36}, "neighbours": {"Ag": "8 F at 2.36 to 2.85 Å [distorted AgF₈ cube]", "Ca": "8 F (2 at 2.24, 4 at 2.43 and 2 at 2.68 Å)", "Sn": "6 F (2 at 1.97 and 4 at 2.00 Å) [SnF₆ octahedron, angles 78 to 102°]", "F1": "2 Ca at 2.24 and 2.68 Å and 2 Ag at 2.36 Å", "F2": "1 Sn at 1.97 Å and 2 Ag at 2.52 Å", "F3": "1 Sn at 2.00 Å, 1 Ca at 2.43 Å and 2 Ag at 2.56 and 2.85 Å"}, "shortest_distances_of_other_pairs_Å": {"Ag–Ag": 3.54, "Ca–Sn": 3.63, "Ag–Ca": 3.81, "Ag–Sn": 3.85}, "lowest_mixture_of_other_formulas": [{"formula": "Ag2SnF6", "space_group": "C2/m", "share_of_atoms": 0.75, "formation_energy_eV_per_atom": -2.068, "structure_is_from": "our own calculations"}, {"formula": "CaF2", "space_group": "Fm-3m", "share_of_atoms": 0.25, "formation_energy_eV_per_atom": -4.245, "structure_is_from": "the Materials Project"}], "energy_above_that_mixture_meV_per_atom": 77}, "notes_on_the_results": {"notes": ["DFT reaches this structure both by itself and after a learned potential has taken the relaxation's first steps. No distortion of lower symmetry was looked for, except any that an order of spins or orbitals brings, so the crystal may be unstable against one.", "The crystal's relaxation moved far from the starting structure.", "Through its 8 F, Ag shares edges with 4 Ag, 4 Ca and 2 Sn, and corners with 2 Sn. Through its 8 F, Ca shares edges with 8 Ag, 2 Ca and 2 Sn. Through its 6 F, Sn shares edges with 4 Ag and 2 Ca, and corners with 4 Ag.", "No moments survive from a start with parallel spins.", "The band gap is direct, at Γ. The valence bands are as high at the zone-boundary point k = (0.5, 0, 0), to within 0.01 eV. Here k is in the reciprocal axes of the conventional cell."]}, "run_times": {"relaxation_and_ground_state": ["The learned potential PET-MAD, first guess at the structure, which DFT may not use (12 atoms): 19 s on 4 vCPUs (AMD EPYC).", "r²SCAN single point, 4 runs (12 atoms): from 8 s (36 k-points) to 18 s (210 k-points) on 4 vCPUs (AMD EPYC), summing to 54 s.", "r²SCAN relaxation, 3 runs (12 atoms): from 8 s (36 k-points, 2 steps) to 18 s (60 k-points, 7 steps) on 4 vCPUs (AMD EPYC), summing to 42 s.", "r²SCAN single point with band energies (12 atoms, 48 k-points, bands at 125 k-points): 10 s on 16 vCPUs (AMD EPYC).", "r²SCAN single point with band energies (12 atoms, 48 k-points, bands at 16 k-points): 8 s on 4 vCPUs (AMD EPYC).", "r²SCAN+SOC single point with band energies (12 atoms, 36 k-points, bands at 15 k-points): 9 s on 16 vCPUs (AMD EPYC).", "Together these used 13 vCPU-minutes."]}}